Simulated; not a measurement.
{"formula": "NpAm2O6", "space_group": "P-3m1", "property": "band gap", "method": {"name": "HSE06, without phonons or spin–orbit coupling", "program": "dft"}, "notes": ["HSE06 exaggerates a metal's splitting of the spins, and can make a half-metal of one that really has no such gap, or no moments.", "The calculation keeps the crystal's symmetry, so it could miss a gap that needs orbitals or charges to order, or atoms to pair.", "The remaining notes are on the crystal's structure and ground state.", "Nearly all the compounds of Am from which the hull is built are copies of like elements' compounds, so a missing competing phase is likelier than usual.", "A partly filled 5f shell has several states in r²SCAN, and a calculation can end in one that is up to 0.1 eV per atom above the lowest, with another gap and another ranking of the magnetic orders. In our tests against measurement, r²SCAN bound trivalent americium too weakly, by about 0.8 eV for each Am atom, and tetravalent by 0.4. So it can make americium divalent where it really isn't.", "The ground state's moments on neptunium and americium are the spins alone, without the orbital moments that spin–orbit coupling brings. The real moments on neptunium and americium, and their order, may be quite different, or they may vanish.", "r²SCAN can give a metal moments that are too large, or that the real one lacks, and can choose the wrong order."], "caution": "Some of these results are doubtful; see the notes after them.", "values": {"band_gap_eV": 0.0, "gap_of_one_spin_eV": 4.0}, "structure": {"cell": {"a": 3.83, "c": 9.257}, "sites": [["Np", "1a", 0, 0, 0], ["Am", "2d", "1/3", "2/3", 0.3333], ["O", "2c", 0, 0, 0.2391], ["O", "2d", "1/3", "2/3", 0.0736], ["O", "2d", "1/3", "2/3", 0.5851]], "relaxed_in": "r²SCAN", "starting_structure": "a guess, made by putting other elements into another crystal's structure, with its cell estimated from like compounds, by learned potentials and a fit to DFT's volumes"}, "ground_state": {"method": "r²SCAN", "program": "dft", "energy_above_hull_meV_per_atom": 10, "band_gap_eV": 0.0, "band_gap_with_spin_orbit_eV": 0.0, "magnetic_order": "ferromagnetic"}, "notes_on_the_results": {"notes": ["It is a half-metal in HSE06: the minority spin has a gap of 4.00 eV, with the Fermi level about 2.2 eV above the gap's lower edge.", "HSE06's state is the lower of two that were found with the d or f orbitals filled differently, by 120 meV per atom.", "In r²SCAN it is a half-metal too.", "The remaining notes are on the crystal's structure and ground state.", "The search of magnetic orders also led to another form, with space group P-3m1 and 13.10 Å³ per atom, which is 4 meV per atom lower.", "The crystal lies 10 meV per atom above another structure of this formula, one built by analogy in space group Immm.", "r²SCAN puts the filled 5f levels of neptunium and americium too high and the empty ones too low, which can close a gap, and then makes its magnetic order unreliable. Such salts are usually insulators, so the real crystal may well have a gap."], "on_the_method": {"known_error": "In our tests HSE06 and r²SCAN disagreed on which magnets are half-metals, as on Co₂MnSi and Co₂FeSi, and we have no test of one spin's gap against measurement."}}, "run_times": {"this_property": ["HSE06 single point with band energies, 4 runs (9 atoms, 144 k-points, bands at 11 k-points, spin-polarised): 4.0 to 24 min each on 16 vCPUs, summing to 44 min.", "PBEsol+U single point, 3 runs (9 atoms, 36 k-points, spin-polarised): 9 to 37 s each on 4 vCPUs (Intel Xeon), summing to 56 s.", "PBEsol+U search for the lowest filling of the orbitals (9 atoms, 36 k-points, spin-polarised, light settings): 51 s on 4 vCPUs (Intel Xeon).", "Together these used 12 vCPU-hours."]}}